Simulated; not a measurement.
{"formula": "Y4CNS2", "space_group": "P-3m1", "property": "orbital make-up of the electronic states", "method": {"name": "r²SCAN, with Löwdin's projections of the states", "program": "our DFT code", "known_error": "In our tests on 61 crystals, our DFT code and VASP agreed within 0.05 eV on a centre and 1 point on a share nine times in ten, but another choice of orbitals often changes a share by 10 to 60% of itself, and typically moves a centre by 0.1 eV, or by 0.3 for an early metal's d and 0.7 for a metal's p."}, "notes": ["Our DFT code projects the states on free atoms' orbitals, made orthogonal by Löwdin's method, and our own script averages over energy, so counts and shares are approximate.", "A shell's centre is the mean energy of the middle 80% of its filled states, over all its element's atoms, and its marks are the means around their 10% and 90% points. Its count includes its share of the bonds, so a formally empty shell has one too.", "What a shell has below the lowest energy that is counted, as in the 2s bands of N, O and F, is left out, so its count can be short.", "Energies are from the Fermi level, and states are counted down to −12 eV. A shell may have gaps between its marks, so its centre is a mean and needn't be a level. Weight in a distant band can pull a mark far out, and the centre too.", "Densities of states are of both spins, and are converged to about 5%, except beside narrow peaks and in dips. Those at the Fermi level are averaged over about 0.1 eV, so beside a steep edge they take in its tail.", "The rest of the states lies in shells that aren't named, such as most elements' outer s, or in no orbital, as between the atoms. Most metals' empty p shells aren't projected on, so their neighbours' counts and shares take in part of that weight.", "The d shell of Y is wide enough to take in part of the neighbours' states, so its weight in the filled states and at the Fermi level can be too high."], "values": {"filled_shells": {"Y 4d": {"electrons_per_atom": 1.7, "centre_eV": -3.25, "lower_mark_eV": -6.5, "upper_mark_eV": -0.7}, "C 2p": {"electrons_per_atom": 3.4, "centre_eV": -1.83, "lower_mark_eV": -2.6, "upper_mark_eV": -1.4}, "N 2p": {"electrons_per_atom": 4.2, "centre_eV": -3.76, "lower_mark_eV": -4.8, "upper_mark_eV": -3.3}, "S 3p": {"electrons_per_atom": 4.7, "centre_eV": -4.48, "lower_mark_eV": -5.6, "upper_mark_eV": -3.1}}, "states_at_the_fermi_level_per_eV_per_atom": 0.25, "mean_states_per_eV_per_atom_in_ranges_from_the_fermi_level": {"−1.5 to 0 eV": 0.19, "−0.3 to 0 eV": 0.19, "0 to 0.3 eV": 0.32, "0 to 1.5 eV": 0.28}, "shares_at_the_fermi_level_percent": {"Y 4d": 88, "S 3p": 4, "N 2p": 2, "C 2p": 2, "the rest": 3}, "states_at_the_fermi_level_per_eV_per_atom_of_its_element": {"Y 4d": 0.45, "C 2p": 0.033, "N 2p": 0.046, "S 3p": 0.042}}, "structure": {"cell": {"a": 3.662, "c": 12.767}, "sites": [["Y", "2d", "1/3", "2/3", 0.1045], ["Y", "2d", "1/3", "2/3", 0.3977], ["C", "1a", 0, 0, 0], ["N", "1b", 0, 0, 0.5], ["S", "2d", "1/3", "2/3", 0.7442]], "relaxed_in": "r²SCAN", "starting_structure": "a calculated one from the Open Quantum Materials Database"}, "ground_state": {"method": "r²SCAN", "program": "our DFT code", "energy_above_hull_meV_per_atom": 60, "magnetic_order": "none"}, "notes_on_the_results": {"notes": ["Within 1.5 eV of the Fermi level the density of states, per eV and atom and averaged over about 0.1 eV, is highest (0.73) at the lower end of that range. Unaveraged, it is under 0.002, as in a gap or a very light band, from about −1.20 to −1.00 eV."]}, "run_times": {"this_property": ["Our DFT code, r²SCAN single point with density of states (8 atoms, 363 k-points, 2,646-point k-mesh for the density of states): 14 s on 16 vCPUs (Intel Xeon)."]}}